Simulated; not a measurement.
{"material": "amorphous SiO₂/largely crystalline HfO₂ with an oxide layer of 75% Li and 25% Y", "family": "dipole layers between amorphous silica and largely crystalline hafnia", "design": {"dopant": "Y", "codopant": "Li", "share": 75}, "added_cations_1e14_per_cm2": {"Li": 5.44, "Y": 1.81}, "method": "Learned potentials made this structure. NEP89 quenched the two films, and PET-MAD relaxed them, and then, with every mass set to 25 u, melted the middle of the stack at 5000 K, held it at 3200 K for 4.5 ps, cooled it to 1400 K in 9 ps and then to 100 K, and relaxed it. r²SCAN at 500 eV (PAW, Γ point, dipole correction) then relaxed it for up to 12 steps, towards 0.12 eV/Å. Atoms tagged 0 stayed where the potentials put them, and those tagged 2 moved as one body. The undoped stacks' and crystalline oxides' values were calculated beforehand in the DFT code, with the same PAW files. A threshold shift is the vacuum step of a blank, which is the same stack with a layer of HfO₂, less this stack's.", "check_against_measurements": "This method missed its check: for six elements, differences between mean shifts were 0.32 V off, where 0.25 was allowed and predicting no change gives 0.44. That supports a large change's direction, and not its size. The other quantities are unchecked. No measured shift was compared for Li. Measured with Y alone, in other stacks: −0.14 V for 0.1 nm of its oxide, and −0.22 V for 0.7 nm (Zheng et al., IEEE Transactions on Electron Devices, 2022).", "limits": "There is no silicon channel, gate metal or fixed charge, and the layer was put at the interface by hand. The potentials have no explicit long-range electrostatics. PET-MAD's energies favour large dipoles more than r²SCAN's do, so it probably exaggerates differences between layers. The slab's free faces can set its gap. The melt's height is fixed by an assumed volume for each oxide, which the added thickness mostly repeats.", "note": "This is one small glass. Its step scatters from glass to glass by 0.6 to 1.2 V, depending on the layer, so only the mean of many is a prediction. A state's shares are as the DFT code divides it among the atoms, and another division would give other shares.", "zero_of_the_shifts": "The blank only adds HfO₂ to HfO₂, which should shift nothing, yet its vacuum step lies 0.26 ± 0.05 V from that of the stack with no layer, for an unknown cause. So the zero of these shifts is unsure by about that much, and those from the blank were mostly more negative than the measured ones.", "threshold_shift_of_all_cells_V": {"mean": -0.751, "standard_error": 0.082, "cells": 127, "mean_from_the_stack_with_no_layer": -0.49}, "r2SCAN": {"vacuum_step_hafnia_less_silica_eV": -0.762, "slab_gap_eV": 4.392, "highest_filled_state_shares": {"O": 0.95, "Si": 0.0, "Hf": 0.04, "Li": 0.0, "Y": 0.0}, "lowest_empty_state_shares": {"O": 0.38, "Si": 0.01, "Hf": 0.61, "Li": 0.0, "Y": 0.0}, "threshold_shift_V": -0.878, "largest_force_left_eV_per_angstrom": 0.102, "dopants": {"Li": {"effective_coordination_number": 3.03, "oxygen_bond_angstrom": 1.975, "share_of_its_oxygens_on_Si": 0.19, "share_of_its_oxygens_on_Hf": 1.0}, "Y": {"effective_coordination_number": 5.95, "oxygen_bond_angstrom": 2.271, "share_of_its_oxygens_on_Si": 0.58, "share_of_its_oxygens_on_Hf": 0.83}}, "Si_O_Si_bridges": 40, "oxygens_on_one_Si": 16, "O_O_bonds": 0}, "HSE06_on_that_structure": {"vacuum_step_hafnia_less_silica_eV": -0.813, "slab_gap_eV": 5.475}, "structure_from_the_learned_potentials": {"cell_angstrom": [10.5, 10.5, 28.0], "elements": "O O Si O Si O Si O O O O Si O Si O O Si O O O O O O Si O O O O Si O O O Si Si Si O O Si O O Si O Si O O Si Si O O Si O Si Si O Si Si O O O O O O O O O O O Si O O Si Si O O Hf Hf O O O Hf Hf O O O O Hf Hf O Hf O Hf Hf O O O O O O O Hf Hf O O O O O O O O O Hf Hf O O O Hf Hf O O Hf O Hf O O O O Hf O Hf Hf O Hf Hf O O O O O Hf O Hf O O O O O O O Li Li Li Li O Li Y O Y Li", "tags": "00001100111011010101000000110000100001011011001110101111010001100100101011122122111212212221211121221111211112211212122221222111222112221212122111111111111111", "positions_angstrom": [[2.664, 7.051, 7.586], [5.564, 3.476, 8.058], [6.219, 0.589, 7.088], [2.446, 10.055, 8.998], [9.165, 4.9, 18.924], [8.734, 0.99, 10.373], [6.163, 3.412, 6.557], [1.375, 8.033, 5.554], [8.624, 9.413, 11.96], [6.74, 6.813, 10.217], [10.462, 7.543, 12.386], [8.824, 4.387, 7.375], [7.75, 4.771, 18.264], [5.714, 2.354, 11.129], [7.292, 1.156, 8.2], [1.122, 5.622, 11.086], [5.41, 6.345, 6.064], [4.122, 7.174, 9.889], [6.736, 7.254, 5.754], [0.286, 10.146, 10.449], [0.376, 8.959, 7.805], [8.032, 5.595, 8.055], [9.531, 3.603, 8.616], [0.558, 3.048, 8.638], [3.46, 4.846, 8.636], [6.916, 9.828, 6.353], [5.364, 2.381, 12.669], [4.187, 7.708, 14.04], [0.179, 8.973, 6.207], [4.008, 6.889, 5.37], [3.392, 2.081, 8.658], [5.607, 4.732, 5.74], [0.716, 4.077, 11.517], [7.649, 8.38, 6.545], [3.836, 6.4, 8.513], [9.908, 4.815, 6.235], [5.872, 1.86, 6.091], [9.573, 0.126, 11.439], [5.21, 6.528, 7.662], [1.244, 7.879, 10.022], [9.412, 4.893, 13.61], [7.77, 8.082, 8.156], [5.327, 7.078, 11.006], [9.335, 6.802, 10.015], [9.162, 8.438, 5.908], [3.307, 0.58, 8.036], [7.949, 6.81, 9.145], [8.793, 3.641, 14.446], [9.706, 4.275, 12.098], [0.934, 4.253, 6.129], [1.728, 3.553, 12.659], [4.21, 3.451, 8.922], [7.357, 1.453, 9.772], [4.751, 10.142, 14.163], [1.042, 9.303, 9.271], [5.333, 8.756, 13.458], [0.987, 2.714, 5.508], [4.5, 3.318, 10.531], [1.383, 4.032, 7.659], [1.86, 5.415, 5.496], [4.829, 0.07, 7.784], [0.952, 3.116, 10.205], [7.078, 2.954, 10.436], [2.594, 0.757, 6.58], [7.766, 3.491, 6.576], [5.945, 0.874, 10.471], [0.278, 0.039, 5.7], [2.464, 6.873, 5.966], [5.374, 8.5, 11.845], [0.528, 1.597, 7.889], [0.202, 6.974, 10.865], [1.073, 1.298, 6.359], [10.21, 7.844, 16.45], [0.512, 2.139, 15.517], [4.427, 6.112, 15.593], [2.473, 8.556, 22.21], [1.002, 8.56, 20.816], [10.087, 6.223, 18.763], [8.973, 8.568, 20.609], [2.475, 1.555, 22.209], [3.889, 8.51, 18.444], [5.196, 1.61, 16.709], [2.227, 2.254, 18.002], [1.327, 10.308, 22.63], [5.258, 6.928, 19.008], [2.474, 5.053, 22.207], [10.39, 3.306, 21.094], [10.049, 3.497, 18.859], [7.727, 5.058, 22.194], [3.772, 6.805, 22.579], [5.137, 6.807, 21.104], [0.272, 1.954, 17.621], [3.77, 10.306, 22.585], [0.37, 5.331, 14.225], [7.115, 1.407, 14.713], [7.66, 9.224, 17.475], [8.974, 1.557, 20.612], [3.229, 2.548, 14.611], [1.005, 5.055, 20.811], [5.134, 10.307, 21.106], [5.722, 5.133, 18.215], [2.976, 5.308, 14.308], [3.107, 10.117, 17.257], [2.222, 7.468, 18.53], [3.719, 8.561, 20.624], [5.013, 3.272, 18.935], [5.379, 4.2, 14.688], [4.968, 5.871, 11.979], [8.979, 1.23, 16.646], [6.249, 8.558, 20.81], [5.138, 3.306, 21.103], [5.238, 2.183, 14.793], [1.286, 4.656, 16.744], [6.251, 1.555, 20.817], [8.444, 6.187, 13.74], [10.392, 6.807, 21.092], [9.426, 9.621, 16.89], [9.024, 6.81, 22.562], [6.581, 10.305, 22.628], [7.726, 8.558, 22.195], [8.977, 5.059, 20.609], [1.051, 6.635, 17.221], [1.327, 3.307, 22.63], [9.022, 10.31, 22.572], [3.723, 1.554, 20.623], [0.058, 0.112, 18.34], [9.038, 1.572, 14.613], [1.847, 9.345, 14.162], [7.728, 1.556, 22.199], [10.389, 10.31, 21.097], [3.771, 3.302, 22.579], [3.338, 9.276, 15.445], [4.049, 1.464, 18.319], [6.251, 5.058, 20.809], [6.582, 3.31, 22.625], [1.329, 6.804, 22.625], [4.681, 8.073, 16.598], [9.022, 3.308, 22.565], [8.707, 8.287, 13.553], [3.723, 5.053, 20.623], [1.648, 3.774, 14.942], [1.005, 1.558, 20.814], [6.583, 6.809, 22.623], [4.943, 10.248, 19.034], [6.784, 8.401, 14.092], [6.283, 5.978, 16.422], [10.029, 0.988, 12.759], [9.222, 9.794, 14.812], [7.173, 4.952, 15.026], [2.654, 4.163, 18.139], [6.607, 7.944, 16.513], [1.274, 0.506, 13.536], [3.938, 5.155, 17.22], [7.479, 8.737, 19.248], [3.985, 4.175, 12.746], [2.393, 7.319, 15.812], [1.792, 7.161, 13.703], [6.99, 0.746, 16.744]]}, "structure_after_r2SCAN": {"cell_angstrom": [10.5, 10.5, 28.0], "elements": "O O Si O Si O Si O O O O Si O Si O O Si O O O O O O Si O O O O Si O O O Si Si Si O O Si O O Si O Si O O Si Si O O Si O Si Si O Si Si O O O O O O O O O O O Si O O Si Si O O Hf Hf O O O Hf Hf O O O O Hf Hf O Hf O Hf Hf O O O O O O O Hf Hf O O O O O O O O O Hf Hf O O O Hf Hf O O Hf O Hf O O O O Hf O Hf Hf O Hf Hf O O O O O Hf O Hf O O O O O O O Li Li Li Li O Li Y O Y Li", "tags": "00001100111011010101000000110000100001011011001110101111010001100100101011122122111212212221211121221111211112211212122221222111222112221212122111111111111111", "positions_angstrom": [[2.664, 7.051, 7.586], [5.564, 3.476, 8.058], [6.219, 0.589, 7.088], [2.446, 10.055, 8.998], [9.347, 4.524, 18.789], [8.778, 0.851, 10.34], [6.163, 3.412, 6.557], [1.375, 8.033, 5.554], [8.668, 9.262, 11.906], [6.777, 6.746, 10.197], [10.556, 7.415, 12.337], [8.824, 4.387, 7.375], [7.936, 4.386, 18.115], [5.726, 2.207, 11.071], [7.292, 1.156, 8.2], [1.175, 5.521, 10.998], [5.41, 6.345, 6.064], [4.138, 7.153, 9.892], [6.736, 7.254, 5.754], [0.337, 10.03, 10.455], [0.376, 8.959, 7.805], [8.032, 5.595, 8.055], [9.531, 3.603, 8.616], [0.558, 3.048, 8.638], [3.46, 4.846, 8.636], [6.916, 9.828, 6.353], [5.376, 2.154, 12.6], [4.304, 7.531, 13.976], [0.179, 8.973, 6.207], [4.008, 6.889, 5.37], [3.392, 2.081, 8.658], [5.607, 4.732, 5.74], [0.8, 3.988, 11.48], [7.649, 8.38, 6.545], [3.836, 6.4, 8.513], [9.908, 4.815, 6.235], [5.872, 1.86, 6.091], [9.608, -0.014, 11.414], [5.21, 6.528, 7.662], [1.306, 7.791, 9.95], [9.526, 4.734, 13.594], [7.77, 8.082, 8.156], [5.364, 6.998, 10.979], [9.383, 6.776, 9.977], [9.162, 8.438, 5.908], [3.307, 0.58, 8.036], [7.981, 6.804, 9.137], [8.949, 3.457, 14.424], [9.798, 4.147, 12.069], [0.934, 4.253, 6.129], [1.844, 3.454, 12.58], [4.21, 3.451, 8.922], [7.401, 1.345, 9.774], [4.864, 9.977, 14.133], [1.081, 9.238, 9.255], [5.438, 8.598, 13.421], [0.987, 2.714, 5.508], [4.554, 3.24, 10.508], [1.383, 4.032, 7.659], [1.86, 5.415, 5.496], [4.829, 0.07, 7.784], [0.993, 3.025, 10.177], [7.118, 2.824, 10.461], [2.594, 0.757, 6.58], [7.766, 3.491, 6.576], [5.975, 0.741, 10.404], [0.278, 0.039, 5.7], [2.464, 6.873, 5.966], [5.452, 8.416, 11.805], [0.528, 1.597, 7.889], [0.272, 6.886, 10.804], [1.073, 1.298, 6.359], [10.367, 7.568, 16.331], [0.665, 1.866, 15.405], [4.582, 5.862, 15.528], [2.67, 8.156, 22.068], [1.2, 8.158, 20.675], [10.248, 5.862, 18.633], [9.171, 8.167, 20.468], [2.672, 1.154, 22.068], [4.062, 8.147, 18.347], [5.3, 1.248, 16.58], [2.407, 1.927, 17.878], [1.525, 9.907, 22.489], [5.445, 6.555, 18.88], [2.671, 4.652, 22.066], [10.588, 2.905, 20.953], [10.238, 3.131, 18.729], [7.925, 4.657, 22.052], [3.969, 6.404, 22.438], [5.334, 6.406, 20.963], [0.456, 1.614, 17.501], [3.968, 9.905, 22.443], [0.486, 5.174, 14.189], [7.236, 1.218, 14.603], [7.814, 8.919, 17.352], [9.171, 1.156, 20.47], [3.335, 2.353, 14.513], [1.203, 4.654, 20.67], [5.332, 9.906, 20.965], [5.903, 4.768, 18.093], [3.093, 5.11, 14.265], [3.21, 9.78, 17.241], [2.39, 7.099, 18.428], [3.917, 8.16, 20.482], [5.207, 2.888, 18.799], [5.508, 3.951, 14.592], [5.003, 5.771, 11.922], [9.124, 0.95, 16.566], [6.447, 8.157, 20.669], [5.335, 2.905, 20.962], [5.331, 1.91, 14.703], [1.448, 4.375, 16.656], [6.449, 1.154, 20.676], [8.54, 6.006, 13.714], [10.59, 6.406, 20.951], [9.575, 9.332, 16.778], [9.222, 6.409, 22.421], [6.778, 9.904, 22.487], [7.924, 8.157, 22.054], [9.175, 4.658, 20.468], [1.196, 6.34, 17.112], [1.524, 2.906, 22.489], [9.22, 9.909, 22.431], [3.921, 1.153, 20.482], [0.246, -0.231, 18.207], [9.154, 1.382, 14.563], [1.959, 9.138, 14.138], [7.926, 1.155, 22.058], [10.586, 9.909, 20.955], [3.969, 2.901, 22.438], [3.459, 9.031, 15.405], [4.205, 1.094, 18.227], [6.449, 4.657, 20.668], [6.78, 2.909, 22.484], [1.527, 6.403, 22.484], [4.856, 7.8, 16.498], [9.219, 2.908, 22.424], [8.802, 8.104, 13.481], [3.921, 4.652, 20.482], [1.759, 3.546, 14.845], [1.203, 1.157, 20.673], [6.78, 6.408, 22.482], [5.142, 9.87, 18.899], [6.887, 8.214, 14.032], [6.449, 5.687, 16.335], [10.094, 0.837, 12.718], [9.372, 9.571, 14.715], [7.296, 4.685, 14.942], [2.816, 3.84, 18.021], [6.781, 7.641, 16.381], [1.321, 0.279, 13.556], [4.119, 4.834, 17.112], [7.654, 8.336, 19.104], [4.108, 4.017, 12.716], [2.544, 7.092, 15.741], [1.913, 6.966, 13.644], [7.105, 0.412, 16.632]]}, "run_times": ["melt and quench of 2 cells with the learned potential PET-MAD, 64 runs (158 atoms): 1,985 to 5,179 s each on 4 vCPUs (AMD EPYC, Intel Xeon).", "r²SCAN relaxation, 127 runs (158 atoms): 90 to 595 s each on 16 vCPUs (AMD EPYC, Intel Xeon).", "HSE06 single point, 4 runs (158 atoms): 403 to 1,016 s each on 16 vCPUs (AMD EPYC, Intel Xeon)."]}